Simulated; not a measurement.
{"formula": "LaYNiCu", "space_group": "F-43m", "property": "optical response and colour of a metal", "method": {"name": "r²SCAN", "program": "dft", "known_error": "In our tests on 21 metals, its reflectance near 633 nm missed the measured one by 4 percentage points in the median, but by 19 to 28 in copper, TiN and AuAl₂, and in an earlier test by 38 in VN."}, "notes": ["The spectrum is that of independent particles, without local fields or spin–orbit coupling. The free electrons' damping isn't calculated, but taken as 0.1 eV. The transitions between bands are smeared by 0.1 eV, and their lifetimes, which would smooth peaks and dips, are left out.", "A reflectance is a flat surface's at normal incidence, and the colour is that of its mirror reflection in daylight. They and ε are means over polarisations. The film is free-standing and has that mean ε, and the sunlight is AM1.5G. The sphere is far smaller than the wavelength, and a value for a range is a mean over photon energy. The dip is the lowest clear local minimum from 390 to 750 nm, and its place is only rough.", "r²SCAN puts the filled d bands of Cu too high, so any transitions from them begin too low, in a true metal by some tenths of an eV. r²SCAN misplaces the f levels of La, so the transitions from or to them are unreliable.", "The lowest plasmon is taken as the first energy at which ε₁ rises through zero with an ε₂ under 2, or under 5 if that zero is sharp. The strongest peak of energy loss can lie far higher. Over 8 eV ε₁ often grazes zero, so the plasmon can be many eV wide, and another zero could have counted. Its energy hasn't been tested against measurement."], "values": {"unscreened_plasma_energy_of_free_electrons_eV": 4.59, "lowest_plasmon_eV": 11.85, "interband_onset_eV": null, "reflectance_percent": {"450 nm": 39, "550 nm": 49, "633 nm": 46, "650 nm": 45}, "permittivity_at_633_nm": {"ε1": 0.59, "ε2": 13}, "dip_in_reflectance": {"wavelength_nm": 460, "reflectance_percent": 38}, "interband_ε2": {"0.5 eV": 92, "0.75 eV": 28, "1 eV": 18, "1.25 eV": 14, "1.5 eV": 13, "2 eV": 13, "3 eV": 13, "5 eV": 8.8}, "colour_CIELAB": {"L*": 74, "a*": -5, "b*": 7, "C*": 9}, "sunlight_absorbed_by_an_opaque_piece_percent": 42, "daylight_through_a_10_nm_film_percent": 33, "absorption_of_a_small_sphere_in_water_um2_per_um3": {"400 to 700 nm": 19, "700 to 1350 nm": 8.8}, "mean_interband_ε2_from_800_to_2500_nm": 25}, "structure": {"cell": {"a": 7.015}, "sites": [["La", "4a", 0, 0, 0], ["Y", "4b", 0.5, 0.5, 0.5], ["Ni", "4c", 0.25, 0.25, 0.25], ["Cu", "4d", 0.75, 0.75, 0.75]], "relaxed_in": "r²SCAN", "starting_structure": "a calculated one from the Alexandria database"}, "ground_state": {"method": "r²SCAN", "program": "dft", "energy_above_hull_meV_per_atom": 92, "magnetic_order": "none"}, "notes_on_the_results": {"notes": ["The mean ε₁ first rises through zero at 1.85 eV, but with an ε₂ of 12 that is too damped to count as a plasmon. The lowest zero that is sharp, or has little loss, is the plasmon at 11.85 eV.", "Up to 8 eV, the mean ε₂ of the transitions between bands has a local peak of 13 at 3.0 eV. It is already over 1 at 0.3 eV, the lowest energy that is looked at, so no onset is given. A clear window, in which it stays under 1 just above the plasmon, is looked for only where the plasmon lies under 5 eV.", "Between 0.5 and 5 eV, a small sphere of it in water absorbs with its most prominent peak at 2.56 eV, where its cross-section for each volume is 25 μm² per μm³ and ε is 0.02 + 9.8i. By 5 eV that cross-section has risen further, to 60. The sphere's plasmon needs ε₁ near −3.5 and a small ε₂."]}, "run_times": {"this_property": ["r²SCAN single point with independent-particle optics (4 atoms, 9×9×9 k-mesh, 78 bands, k·p interpolation between the k-points): 33 s on 4 vCPUs (Intel Xeon)."]}}